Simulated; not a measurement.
{"material": "amorphous SiO₂/largely crystalline HfO₂ with an oxide layer of 75% Gd and 25% Sr", "family": "dipole layers between amorphous silica and largely crystalline hafnia", "design": {"dopant": "Sr", "codopant": "Gd", "share": 75}, "added_cations_1e14_per_cm2": {"Gd": 5.44, "Sr": 1.81}, "method": "Learned potentials made this structure. NEP89 quenched the two films, and PET-MAD relaxed them, and then, with every mass set to 25 u, melted the middle of the stack at 5000 K, held it at 3200 K for 4.5 ps, cooled it to 1400 K in 9 ps and then to 100 K, and relaxed it. r²SCAN in VASP at 420 eV (PAW, Γ point, dipole correction) then relaxed it for up to 12 steps, towards 0.12 eV/Å. Atoms tagged 0 stayed where the potentials put them, and those tagged 2 moved as one body. A threshold shift is the vacuum step of a blank, which is the same stack with a layer of HfO₂, less this stack's. The learned potential is poor for open 4f shells, so it melted Y in place of Gd, and only the DFT relaxation tells the two apart. There Gd is trivalent, with its 4f electrons held in the core, so their levels are left out of the gap. Our DFT code has no PAW file of Eu, Gd or Yb with 4f in the core, so VASP calculated these cells. The undoped ones are our DFT code's.", "check_against_measurements": "This method missed its check: for six elements, differences between mean shifts were 0.32 V off, where 0.25 was allowed and predicting no change gives 0.44. That supports a large change's direction, and not its size. The other quantities are unchecked. Measured with Gd alone, in other stacks: about −0.35 V from a cap of unknown dose, though +0.11 V without the gate's silicon overlayer (Caraveo-Frescas et al., Applied Physics Letters, 2012). Measured with Sr alone, in other stacks: the most negative of five caps of unknown dose (Kirsch et al., Applied Physics Letters, 2008), whose shifts were 0.25 to 0.6 V in size (Sivasubramani et al., VLSI Symposium 2007).", "limits": "There is no silicon channel, gate metal or fixed charge, and the layer was put at the interface by hand. The potentials have no explicit long-range electrostatics. PET-MAD's energies favour large dipoles more than r²SCAN's do, so it probably exaggerates differences between layers. The slab's free faces can set its gap. The melt's height is fixed by an assumed volume for each oxide, which the added thickness mostly repeats.", "note": "This is one small glass. Its step scatters from glass to glass by 0.6 to 1.2 V, depending on the layer, so only the mean of many is a prediction. A state's shares are of its weight inside VASP's PAW spheres, and another division would give other shares.", "zero_of_the_shifts": "The blank only adds HfO₂ to HfO₂, which should shift nothing, yet its vacuum step lies 0.26 ± 0.05 V from that of the stack with no layer, for an unknown cause. So the zero of these shifts is unsure by about that much, and those from the blank were mostly more negative than the measured ones.", "threshold_shift_of_all_cells_V": {"mean": -0.618, "standard_error": 0.074, "cells": 128, "mean_from_the_stack_with_no_layer": -0.353}, "r2SCAN": {"vacuum_step_hafnia_less_silica_eV": -0.024, "slab_gap_eV": 2.693, "highest_filled_state_shares": {"O": 0.89, "Si": 0.0, "Hf": 0.02, "Gd": 0.08, "Sr": 0.0}, "lowest_empty_state_shares": {"O": 0.61, "Si": 0.39, "Hf": 0.0, "Gd": 0.0, "Sr": 0.0}, "threshold_shift_V": -1.636, "largest_force_left_eV_per_angstrom": 0.681, "dopants": {"Gd": {"effective_coordination_number": 4.79, "oxygen_bond_angstrom": 2.236, "share_of_its_oxygens_on_Si": 0.39, "share_of_its_oxygens_on_Hf": 0.68}, "Sr": {"effective_coordination_number": 3.5, "oxygen_bond_angstrom": 2.428, "share_of_its_oxygens_on_Si": 0.29, "share_of_its_oxygens_on_Hf": 0.71}}, "Si_O_Si_bridges": 41, "oxygens_on_one_Si": 13, "O_O_bonds": 0}, "structure_from_the_learned_potentials": {"cell_angstrom": [10.5, 10.5, 29.0], "elements": "O O O O O O Si O O O O Si O Si O O O O O O Si Si O O O Si O O Si Si O O Si O O O Si Si O O O Si O Si O Si O O O O O Si Si Si O O Si Si O Si O Si O Si O O O Si O O O Si O Hf Hf O O Hf O Hf Hf O O Hf O O Hf O O O O O Hf Hf Hf O O O O O O Hf O Hf O O O Hf O Hf O Hf Hf Hf O O Hf O O O O O O Hf O O O O O O O O Hf O O O Hf Hf O O Hf Hf O O O O O O Gd O Sr O Gd O Gd O O O Gd O Sr Gd Gd", "tags": "0111001010010010101010111001010000101100101101000110011100100100110111011222112211222222211111112221222212221112211111212111122211211221212221111111111111111111111", "positions_angstrom": [[5.513, 0.102, 5.438], [9.412, 0.716, 9.617], [9.092, 6.902, 12.234], [2.309, 9.756, 12.528], [1.048, 9.253, 6.201], [4.401, 6.578, 8.326], [4.366, 3.635, 9.611], [0.268, 1.223, 5.396], [4.84, 6.572, 15.042], [9.171, 1.807, 7.383], [7.974, 6.078, 5.268], [3.77, 6.569, 16.292], [6.774, 4.021, 6.247], [9.333, 6.546, 8.01], [6.027, 2.453, 13.165], [2.059, 8.61, 8.515], [8.477, 8.959, 10.683], [5.366, 3.629, 8.328], [9.226, 6.618, 9.625], [2.837, 3.448, 8.888], [3.806, 9.376, 11.956], [8.251, 4.642, 6.047], [4.63, 5.048, 10.433], [6.783, 6.926, 10.709], [2.479, 7.604, 16.218], [6.03, 10.327, 8.452], [4.247, 4.987, 6.284], [6.691, 0.238, 9.851], [10.263, 1.562, 8.535], [4.074, 8.169, 8.884], [8.074, 7.434, 7.455], [4.642, 2.486, 6.029], [9.298, 1.867, 5.762], [9.106, 3.44, 5.325], [8.171, 1.053, 11.708], [2.879, 0.58, 5.936], [4.869, 1.826, 12.231], [1.325, 10.401, 13.678], [4.71, 0.629, 7.911], [7.489, 8.835, 5.341], [3.488, 2.114, 13.125], [4.408, 0.924, 6.321], [10.375, 9.743, 14.027], [1.96, 2.593, 12.714], [7.22, 0.104, 7.398], [6.011, 5.548, 11.17], [5.75, 8.758, 8.214], [9.016, 5.047, 7.436], [2.831, 7.26, 6.38], [1.918, 2.566, 11.109], [0.924, 1.411, 13.164], [1.318, 0.357, 6.317], [1.547, 7.996, 7.107], [1.552, 3.629, 9.938], [1.881, 0.152, 15.215], [1.151, 5.016, 10.582], [7.268, 7.373, 6.022], [4.265, 6.544, 6.704], [4.768, 0.181, 12.035], [5.257, 3.793, 6.716], [1.049, 0.831, 7.854], [5.396, 7.304, 13.644], [5.643, 7.14, 6.062], [7.098, 10.354, 5.786], [4.718, 2.472, 10.716], [3.954, 8.709, 10.417], [0.276, 7.023, 7.39], [8.185, 0.019, 10.5], [5.56, 5.886, 12.75], [0.151, 2.97, 9.26], [8.124, 0.929, 5.124], [8.384, 7.337, 10.849], [2.104, 4.632, 20.269], [0.479, 1.816, 23.445], [0.48, 7.071, 23.443], [5.732, 2.969, 23.867], [2.25, 1.91, 20.2], [5.769, 3.343, 18.291], [9.233, 8.22, 23.868], [9.23, 9.656, 22.339], [0.429, 5.965, 19.712], [9.292, 9.845, 20.143], [2.224, 8.218, 23.869], [7.479, 7.072, 23.448], [7.479, 0.567, 21.859], [3.979, 0.566, 21.856], [2.23, 4.405, 22.346], [5.73, 8.22, 23.876], [9.23, 5.778, 23.817], [4.17, 9.743, 18.203], [5.631, 1.906, 19.861], [9.269, 7.152, 19.934], [2.252, 3.274, 18.767], [9.109, 8.561, 18.453], [7.435, 0.825, 19.694], [0.391, 9.935, 18.063], [7.483, 3.293, 22.052], [3.98, 5.818, 21.861], [0.483, 5.809, 21.864], [9.463, 1.528, 16.069], [0.481, 3.284, 22.054], [3.979, 7.069, 23.448], [5.727, 0.529, 23.813], [2.228, 9.654, 22.338], [5.44, 3.417, 16.255], [0.48, 8.533, 22.045], [2.232, 5.776, 23.818], [5.731, 4.409, 22.342], [3.708, 1.985, 18.047], [3.974, 0.713, 19.703], [4.476, 7.014, 17.697], [5.729, 9.657, 22.344], [9.233, 4.407, 22.345], [5.83, 8.59, 18.618], [5.729, 9.885, 20.229], [7.462, 7.343, 18.162], [1.05, 6.085, 16.406], [9.222, 8.796, 16.307], [2.228, 2.966, 23.874], [5.8, 4.639, 20.191], [3.98, 3.292, 22.057], [9.306, 4.651, 20.099], [0.674, 4.704, 17.94], [4.053, 5.94, 19.773], [2.889, 5.186, 16.168], [9.228, 0.526, 23.812], [3.98, 8.54, 22.059], [0.479, 0.559, 21.86], [0.326, 7.248, 17.917], [7.319, 2.012, 18.04], [7.478, 5.819, 21.864], [9.23, 1.845, 19.808], [10.435, 10.387, 16.11], [9.23, 2.968, 23.871], [5.728, 5.778, 23.816], [3.939, 4.465, 18.46], [7.48, 1.823, 23.441], [0.476, 0.767, 19.746], [7.479, 8.54, 22.057], [2.228, 0.524, 23.81], [3.979, 1.819, 23.442], [7.517, 5.901, 19.687], [2.196, 9.909, 20.137], [7.436, 9.834, 18.305], [7.052, 4.364, 11.059], [6.722, 8.099, 13.903], [5.686, 7.171, 20.007], [9.525, 3.585, 12.396], [8.588, 3.039, 10.695], [2.322, 7.027, 19.649], [3.35, 2.375, 15.672], [4.244, 8.177, 12.945], [2.266, 8.664, 18.293], [1.712, 3.928, 13.528], [6.168, 4.394, 14.526], [7.908, 5.392, 14.832], [0.152, 6.249, 14.703], [0.748, 2.072, 18.119], [9.191, 3.113, 18.04], [7.404, 4.595, 18.16], [8.753, 1.781, 13.831], [0.227, 5.299, 12.605], [8.672, 7.393, 14.531]]}, "structure_after_r2SCAN": {"cell_angstrom": [10.5, 10.5, 29.0], "elements": "O O O O O O Si O O O O Si O Si O O O O O O Si Si O O O Si O O Si Si O O Si O O O Si Si O O O Si O Si O Si O O O O O Si Si Si O O Si Si O Si O Si O Si O O O Si O O O Si O Hf Hf O O Hf O Hf Hf O O Hf O O Hf O O O O O Hf Hf Hf O O O O O O Hf O Hf O O O Hf O Hf O Hf Hf Hf O O Hf O O O O O O Hf O O O O O O O O Hf O O O Hf Hf O O Hf Hf O O O O O O Gd O Sr O Gd O Gd O O O Gd O Sr Gd Gd", "tags": "0111001010010010101010111001010000101100101101000110011100100100110111011222112211222222211111112221222212221112211111212111122211211221212221111111111111111111111", "positions_angstrom": [[5.513, 0.102, 5.438], [9.388, 0.657, 9.556], [9.008, 6.681, 12.169], [2.358, 9.64, 12.284], [1.048, 9.253, 6.201], [4.401, 6.578, 8.326], [4.348, 3.596, 9.582], [0.268, 1.223, 5.396], [5.212, 6.641, 14.941], [9.171, 1.807, 7.383], [7.974, 6.078, 5.268], [4.014, 6.142, 15.906], [6.774, 4.021, 6.247], [9.333, 6.546, 8.01], [6.264, 2.385, 12.785], [2.059, 8.61, 8.515], [8.547, 8.823, 10.58], [5.366, 3.629, 8.328], [9.223, 6.528, 9.605], [2.837, 3.448, 8.888], [3.886, 9.304, 11.891], [8.251, 4.642, 6.047], [4.555, 4.995, 10.424], [6.731, 6.923, 10.607], [2.61, 6.954, 15.779], [6.03, 10.327, 8.452], [4.247, 4.987, 6.284], [6.736, 0.161, 9.858], [10.263, 1.562, 8.535], [4.144, 8.159, 8.859], [8.074, 7.434, 7.455], [4.642, 2.486, 6.029], [9.298, 1.867, 5.762], [9.106, 3.44, 5.325], [8.273, 0.815, 11.752], [2.879, 0.58, 5.936], [4.923, 1.808, 12.111], [1.48, 10.228, 13.532], [4.71, 0.629, 7.911], [7.489, 8.835, 5.341], [3.702, 2.263, 13.165], [4.408, 0.924, 6.321], [10.559, 9.542, 13.848], [2.1, 2.628, 12.937], [7.22, 0.104, 7.398], [5.985, 5.527, 11.056], [5.75, 8.758, 8.214], [9.016, 5.047, 7.436], [2.831, 7.26, 6.38], [1.99, 2.843, 11.319], [1.178, 1.309, 13.213], [1.318, 0.357, 6.317], [1.547, 7.996, 7.107], [1.57, 3.658, 9.954], [2.173, -0.325, 15.026], [1.197, 5.14, 10.373], [7.268, 7.373, 6.022], [4.265, 6.544, 6.704], [4.786, 0.153, 12.083], [5.257, 3.793, 6.716], [1.049, 0.831, 7.854], [5.588, 7.258, 13.473], [5.643, 7.14, 6.062], [7.098, 10.354, 5.786], [4.706, 2.353, 10.579], [4.071, 8.68, 10.376], [0.276, 7.023, 7.39], [8.244, -0.127, 10.487], [5.592, 5.845, 12.626], [0.193, 2.894, 9.339], [8.124, 0.929, 5.124], [8.349, 7.225, 10.804], [2.356, 3.614, 19.77], [0.724, 0.814, 22.99], [0.724, 6.069, 22.988], [5.977, 1.968, 23.411], [2.534, 0.986, 19.685], [6.029, 2.418, 17.937], [9.478, 7.219, 23.412], [9.475, 8.654, 21.884], [0.705, 5.003, 19.224], [9.504, 8.892, 19.729], [2.469, 7.217, 23.414], [7.724, 6.071, 22.993], [7.724, -0.435, 21.403], [4.223, -0.435, 21.401], [2.474, 3.404, 21.891], [5.975, 7.219, 23.42], [9.475, 4.777, 23.361], [4.474, 8.958, 17.647], [5.899, 0.957, 19.497], [9.549, 6.187, 19.423], [2.564, 2.34, 18.204], [9.384, 7.699, 18.035], [7.722, -0.099, 19.31], [0.668, 9.011, 17.777], [7.728, 2.291, 21.596], [4.224, 4.816, 21.406], [0.727, 4.808, 21.408], [9.596, 0.971, 15.86], [0.726, 2.282, 21.599], [4.224, 6.067, 22.992], [5.971, -0.473, 23.358], [2.473, 8.652, 21.883], [5.856, 2.346, 15.873], [0.724, 7.532, 21.59], [2.477, 4.775, 23.362], [5.976, 3.408, 21.887], [4.114, 1.106, 17.656], [4.256, -0.201, 19.299], [4.544, 6.298, 17.444], [5.974, 8.656, 21.888], [9.478, 3.406, 21.89], [6.079, 7.703, 18.218], [5.931, 8.918, 19.804], [7.707, 6.494, 17.704], [1.394, 5.195, 15.804], [9.475, 8.338, 16.049], [2.472, 1.964, 23.419], [6.015, 3.686, 19.743], [4.225, 2.29, 21.602], [9.578, 3.711, 19.632], [1.09, 3.771, 17.366], [4.296, 4.993, 19.338], [3.501, 4.665, 15.498], [9.473, -0.476, 23.356], [4.225, 7.539, 21.603], [0.724, -0.442, 21.404], [0.611, 6.26, 17.403], [7.582, 1.143, 17.732], [7.723, 4.818, 21.408], [9.553, 0.881, 19.397], [10.726, 9.94, 15.96], [9.475, 1.967, 23.416], [5.972, 4.777, 23.361], [4.196, 3.611, 17.928], [7.725, 0.821, 22.986], [0.785, -0.145, 19.352], [7.723, 7.539, 21.602], [2.473, -0.478, 23.355], [4.223, 0.817, 22.987], [7.76, 5.021, 19.246], [2.518, 8.987, 19.754], [7.656, 8.954, 17.916], [7.034, 4.387, 10.778], [6.874, 8.161, 13.604], [5.953, 6.207, 19.545], [9.553, 3.448, 12.235], [8.388, 2.825, 10.696], [2.527, 6.05, 19.325], [4.578, 0.259, 15.517], [4.338, 8.156, 12.932], [2.502, 7.717, 17.975], [1.6, 3.873, 13.819], [5.823, 3.996, 14.484], [7.635, 4.976, 14.578], [0.157, 5.976, 14.509], [1.097, 1.017, 17.59], [9.462, 2.318, 17.724], [7.614, 3.752, 17.733], [8.867, 1.694, 13.818], [0.24, 5.195, 12.392], [8.604, 6.926, 14.477]]}, "run_times": ["melt and quench of 2 cells with the learned potential PET-MAD, 64 runs (163 atoms): 2,127 to 6,183 s each on 4 vCPUs (AMD EPYC, Intel Xeon).", "r²SCAN relaxation in VASP, 128 runs (163 atoms): 764 to 6,133 s each on 16 vCPUs (AMD EPYC, Intel Xeon).", "HSE06 single point in VASP, 4 runs (163 atoms): 1,410 to 1,821 s each on 16 vCPUs (AMD EPYC, Intel Xeon)."]}